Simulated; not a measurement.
{"formula": "C4H7CuNO5", "space_group": "P2_1/c", "property": "effective masses", "method": {"name": "r²SCAN+rVV10 without spin–orbit coupling or phonons, as the bare bands' conductivity masses, averaged over each edge's carriers at 300 K", "program": "The DFT code and BoltzTraP2 26.3.1"}, "notes": ["A carrier's mass is the harmonic mean over directions.", "The distance to the next band is the least at one k-point, among the states within 0.1 eV of the edge.", "A density-of-states mass is that of one band with both spins which would hold as many carriers.", "The moments are held in their order, which a real crystal may have lost at 300 K. Another order, even of nearly the same energy, can halve or double a heavy mass.", "Values are capped at 50 mₑ. A heavier mass is only rough, and the interpolation's noise can make it far too light.", "Coordinates of k are in the reciprocal axes of the conventional cell.", "The remaining notes are on the crystal's structure and ground state.", "r²SCAN binds monovalent Cu in oxides too weakly against divalent Cu and the metal, by about 0.1 eV for each Cu atom in our test against measurement. So it makes Cu₂O unstable against CuO and Cu, though the real one is stable.", "Without a U, the gap in r²SCAN+rVV10 of a compound with moments on an open d shell can be several times too narrow.", "r²SCAN+rVV10 can choose the wrong magnetic order, or give one to a crystal that really has none."], "caution": "Some of these results are doubtful; see the notes after them.", "values": {"electron_mass_mₑ": 7.3, "electron_masses_by_direction_mₑ": {"at 18° from [101]": 4.0, "along b": 7.4, "at 21° from [10−1]": 44}, "electron_density_of_states_mass_mₑ": 5.4, "effective_density_of_conduction_states_at_300_K_per_cm3": 3.2e+20, "conduction_bottom_at": "Γ", "distance_to_the_next_conduction_band_of_its_spin_eV": 0.0, "distance_to_the_conduction_bottom_of_the_other_spin_eV": 2.63, "hole_mass_mₑ": 7.1, "hole_masses_by_direction_mₑ": {"along b": 2.6, "at 11° from [101]": 30, "at 28° from [10−1]": "over 50"}, "hole_density_of_states_mass_mₑ": 8.3, "effective_density_of_valence_states_at_300_K_per_cm3": 6e+20, "valence_top_at": "zone-boundary point k = (0.5, 0, 0)", "distance_to_the_next_valence_band_of_its_spin_eV": 0.0, "distance_to_the_valence_top_of_the_other_spin_eV": 0.04}, "structure": {"cell": {"a": 5.664, "b": 9.86, "c": 11.758, "beta": 99.49}, "sites": [["N", "4e", 0.0455, 0.1514, 0.2478], ["H", "4e", 0.0134, 0.5111, 0.3882], ["H", "4e", -0.0671, 0.2095, 0.287], ["H", "4e", -0.0266, 0.5441, 0.8086], ["H", "4e", 0.267, 0.6078, 0.3745], ["H", "4e", 0.1465, 0.0624, 0.4106], ["H", "4e", 0.3498, 0.2342, 0.9533], ["H", "4e", 0.4047, 0.6864, 0.5826], ["Cu", "4e", 0.3384, 0.2399, 0.7303], ["C", "4e", -0.0008, 0.2039, 0.0402], ["C", "4e", 0.0735, 0.6129, 0.3688], ["C", "4e", 0.116, 0.0317, 0.3199], ["C", "4e", 0.3486, 0.5272, 0.7919], ["O", "4e", 0.1167, 0.7036, 0.5593], ["O", "4e", 0.1926, 0.2276, 0.5678], ["O", "4e", 0.374, 0.6548, 0.806], ["O", "4e", 0.4183, 0.1851, 0.894], ["O", "4e", 0.4973, 0.0504, 0.2594]], "relaxed_in": "r²SCAN+rVV10", "starting_structure": "a measured one from the Crystallography Open Database"}, "ground_state": {"method": "r²SCAN+rVV10", "program": "dft", "energy_above_hull_meV_per_atom": 144, "magnetic_order": "ferromagnetic", "kind_of_order_is_decided_in_this_method": false}, "notes_on_the_results": {"notes": ["Holes, whose edge lies at the zone-boundary point k = (0.5, 0, 0): 2.63 mₑ along b, 29.7 at 11° from [101] and 110 at 28° from [10−1], with a harmonic mean of 7.10. Their density-of-states mass, that of one band with both spins which would hold as many carriers as all their valleys do, is 8.31 mₑ. At the edge's own wavevector, the next band of its spin lies 0.03 eV lower. Among the states within 0.1 eV of the edge, that vertical distance falls to zero. The other spin's edge lies about 0.04 eV lower.", "HSE06 puts the valence top near k = (0.14, 0, −0.23), so the holes' masses may differ from these.", "The gap of these bands, 1.66 eV, is well under HSE06's, 4.02, but HSE06 can overstate the gaps of such compounds, so either may be the nearer.", "The remaining notes are on the crystal's structure and ground state.", "The crystal's relaxation moved far from the starting structure.", "Its volume ends 7% smaller and its cell's a ends 14% shorter than in the measured structure from which it began. The calculation leaves out thermal and zero-point expansion.", "The magnetic order is undecided, since the lowest states are too close to rank with confidence.", "The gap depends on the order: in r²SCAN+rVV10 and on the same k-points, another state, with opposed spins and no net moment, has a gap that is 0.15 eV wider."], "on_the_method": {"known_error": "We have no test on magnets or on bands as narrow as its electrons' and holes', whose masses depend strongly on the functional, and whose real carriers often hop as small polarons."}}, "run_times": {"this_property": ["r²SCAN+rVV10 single point with band energies, 6 runs (72 atoms, 72 k-points, spin-polarised): from 43 s (bands at 2 k-points) to 3.5 min (bands at 320 k-points) on 16 vCPUs (AMD EPYC), summing to 12 min.", "BoltzTraP2, band interpolation and Boltzmann transport (72 atoms, 12 bands, 475 irreducible k-points): 5 s on 4 vCPUs (AMD EPYC).", "Together these used 3.3 vCPU-hours."]}}